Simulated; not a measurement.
{"material": "amorphous Si₀.₉B₀.₁O₀.₄₃N₁.₀₁ on 4H-SiC", "family": "amorphous insulators on GaN and silicon carbide", "design": {"channel": "4H-SiC", "host": "Si", "guest": "B", "share": 0.1, "nitrogen": 0.7}, "what": "one periodic stack of amorphous Si₀.₉B₀.₁O₀.₄₃N₁.₀₁ and 4H-SiC(0001), with two interfaces", "formula": "B5C120H24N57O24Si165", "method": "Quenched from the melt with the learned potential PET-MAD, and partly relaxed in r²SCAN with the channel's inner planes held. The barriers use this stack's line-up, HSE06 edges for the channel, and dielectric-dependent PBE0 edges for the vibrating glass. The channel is two mirrored halves, whose backs are capped with hydrogen and face each other across a gap.", "check_against_measurements": {"summary": "Barriers for holes were compared with 18 photoemission values from three groups, mostly of simple oxides on GaN. A change of insulator within one group's values was 0.63 eV off, against 1.03 eV for predicting no change, but among the metal oxides alone it was hardly better than predicting no change. Barriers for electrons failed the same check (1.6 eV off, no better than no change), and oxynitrides, the interface's own dipole and the other properties are unchecked.", "properties": {"barrier for holes": {"bar": "missed, with an error in a change of 0.63 eV, where 0.5 was allowed and predicting no change gives 1.03", "least_change_taken_as_resolved": "0.65 eV"}}, "failed": {"barrier for electrons": "an error in a change of 1.63 eV, against a bar of 0.50 and 1.60 for predicting no change"}}, "known_limit": "Against 12 measured cases on GaN and SiC, ten of this method's conduction edges were within about 0.8 eV, as often high as low. MgO's was about 3 eV too low, and that of an oxide of Al and Ti 1.5 eV too high. So a change in the barrier for electrons between insulators was no better than predicting none.", "caveats": ["By our own rule, a cell is partly crystallised if its cations' strongest Bragg peak is over half a perfect crystal's. Glassy ones have 0.15 to 0.4 of it, and some lie between.", "The hybrid's gaps of these glasses can miss those of real films by about 2 eV either way. Silica's is 9.9 eV against a measured 8.9 (Afanas'ev and Stesmans, 2000), and MgO's barriers on GaN are 2.3 eV for holes and 0.1 for electrons, against a measured 1.2 and 2.8 (Supardan and colleagues, 2019)."], "quench_ps": 13.8, "partly_crystallised": false, "strongest_bragg_peak_of_the_cations": 0.225, "barriers_ev": {"electrons": 2.158, "holes": 0.54}, "r2scan_gap_at_one_k_point_ev": 1.76, "largest_force_left_ev_angstrom": 0.118, "structure_from_learned_potential": {"lattice_angstrom": [[9.228, 5.328, 0.0], [-9.228, 5.328, 0.0], [0.0, 0.0, 44.859]], "sites_fractional": [["Si", 0.0021, 0.5014, 0.609], ["Si", 0.1709, 0.8335, 0.6097], ["Si", 0.0095, 0.0076, 0.6113], ["Si", 0.1775, 0.3365, 0.6127], ["Si", 0.3306, 0.6577, 0.6126], ["Si", 0.3333, 0.1664, 0.61], ["Si", 0.5178, 0.506, 0.6129], ["Si", 0.6689, 0.8295, 0.6068], ["Si", 0.496, 0.9989, 0.6118], ["Si", 0.6781, 0.3425, 0.6098], ["Si", 0.8445, 0.6753, 0.6081], ["Si", 0.8262, 0.1534, 0.6142], ["C", 0.1719, 0.6663, 0.5962], ["C", 0.3347, 0.0006, 0.5962], ["C", 0.1712, 0.1716, 0.5962], ["C", 0.343, 0.5012, 0.5982], ["C", 0.4983, 0.8313, 0.5985], ["C", 0.5047, 0.3342, 0.5978], ["C", 0.6737, 0.6678, 0.5949], ["C", 0.8375, 0.9996, 0.597], ["C", 0.6683, 0.1662, 0.5988], ["C", 0.8401, 0.5056, 0.5945], ["C", 0.0097, 0.8422, 0.5957], ["C", 0.0001, 0.3281, 0.6006], ["Si", 0.1679, 0.6667, 0.5544], ["Si", 0.3334, 0.0001, 0.5544], ["Si", 0.1675, 0.1678, 0.5545], ["Si", 0.3352, 0.5, 0.5555], ["Si", 0.4983, 0.8326, 0.5551], ["Si", 0.5005, 0.3338, 0.5552], ["Si", 0.6673, 0.666, 0.5537], ["Si", 0.8348, 0.0007, 0.5546], ["Si", 0.6671, 0.1664, 0.5555], ["Si", 0.8343, 0.501, 0.5536], ["Si", 0.0019, 0.8355, 0.5542], ["Si", 0.9994, 0.3314, 0.5559], ["C", 0.1667, 0.5, 0.5409], ["C", 0.3333, 0.8333, 0.5409], ["C", 0.1667, 1.0, 0.5409], ["C", 0.3333, 0.3333, 0.5409], ["C", 0.5, 0.6667, 0.5409], ["C", 0.5, 0.1667, 0.5409], ["C", 0.6667, 0.5, 0.5409], ["C", 0.8333, 0.8333, 0.5409], ["C", 0.6667, 1.0, 0.5409], ["C", 0.8333, 0.3333, 0.5409], ["C", 0.0, 0.6667, 0.5409], ["C", 0.0, 0.1667, 0.5409], ["Si", 0.1667, 0.5, 0.4986], ["Si", 0.3333, 0.8333, 0.4986], ["Si", 0.1667, 1.0, 0.4986], ["Si", 0.3333, 0.3333, 0.4986], ["Si", 0.5, 0.6667, 0.4986], ["Si", 0.5, 0.1667, 0.4986], ["Si", 0.6667, 0.5, 0.4986], ["Si", 0.8333, 0.8333, 0.4986], ["Si", 0.6667, 1.0, 0.4986], ["Si", 0.8333, 0.3333, 0.4986], ["Si", 0.0, 0.6667, 0.4986], ["Si", 0.0, 0.1667, 0.4986], ["C", 0.1667, 0.6667, 0.4846], ["C", 0.3333, 0.0, 0.4846], ["C", 0.1667, 0.1667, 0.4846], ["C", 0.3333, 0.5, 0.4846], ["C", 0.5, 0.8333, 0.4846], ["C", 0.5, 0.3333, 0.4846], ["C", 0.6667, 0.6667, 0.4846], ["C", 0.8333, 0.0, 0.4846], ["C", 0.6667, 0.1667, 0.4846], ["C", 0.8333, 0.5, 0.4846], ["C", 0.0, 0.8333, 0.4846], ["C", 0.0, 0.3333, 0.4846], ["Si", 0.1667, 0.6667, 0.4425], ["Si", 0.3333, 0.0, 0.4425], ["Si", 0.1667, 0.1667, 0.4425], ["Si", 0.3333, 0.5, 0.4425], ["Si", 0.5, 0.8333, 0.4425], ["Si", 0.5, 0.3333, 0.4425], ["Si", 0.6667, 0.6667, 0.4425], ["Si", 0.8333, 0.0, 0.4425], ["Si", 0.6667, 0.1667, 0.4425], ["Si", 0.8333, 0.5, 0.4425], ["Si", 0.0, 0.8333, 0.4425], ["Si", 0.0, 0.3333, 0.4425], ["C", 1.0, 0.5, 0.4286], ["C", 0.1667, 0.8333, 0.4286], ["C", 0.0, 0.0, 0.4286], ["C", 0.1667, 0.3333, 0.4286], ["C", 0.3333, 0.6667, 0.4286], ["C", 0.3333, 0.1667, 0.4286], ["C", 0.5, 0.5, 0.4286], ["C", 0.6667, 0.8333, 0.4286], ["C", 0.5, 1.0, 0.4286], ["C", 0.6667, 0.3333, 0.4286], ["C", 0.8333, 0.6667, 0.4286], ["C", 0.8333, 0.1667, 0.4286], ["Si", 1.0, 0.5, 0.3864], ["Si", 0.1667, 0.8333, 0.3864], ["Si", 0.0, 0.0, 0.3864], ["Si", 0.1667, 0.3333, 0.3864], ["Si", 0.3333, 0.6667, 0.3864], ["Si", 0.3333, 0.1667, 0.3864], ["Si", 0.5, 0.5, 0.3864], ["Si", 0.6667, 0.8333, 0.3864], ["Si", 0.5, 1.0, 0.3864], ["Si", 0.6667, 0.3333, 0.3864], ["Si", 0.8333, 0.6667, 0.3864], ["Si", 0.8333, 0.1667, 0.3864], ["C", 0.1667, 0.6667, 0.3723], ["C", 0.3333, 0.0, 0.3723], ["C", 0.1667, 0.1667, 0.3723], ["C", 0.3333, 0.5, 0.3723], ["C", 0.5, 0.8333, 0.3723], ["C", 0.5, 0.3333, 0.3723], ["C", 0.6667, 0.6667, 0.3723], ["C", 0.8333, 0.0, 0.3723], ["C", 0.6667, 0.1667, 0.3723], ["C", 0.8333, 0.5, 0.3723], ["C", 0.0, 0.8333, 0.3723], ["C", 0.0, 0.3333, 0.3723], ["H", 0.1667, 0.6667, 0.3485], ["H", 0.3333, 0.0, 0.3485], ["H", 0.1667, 0.1667, 0.3485], ["H", 0.3333, 0.5, 0.3485], ["H", 0.5, 0.8333, 0.3485], ["H", 0.5, 0.3333, 0.3485], ["H", 0.6667, 0.6667, 0.3485], ["H", 0.8333, 0.0, 0.3485], ["H", 0.6667, 0.1667, 0.3485], ["H", 0.8333, 0.5, 0.3485], ["H", 0.0, 0.8333, 0.3485], ["H", 0.0, 0.3333, 0.3485], ["Si", 0.002, 0.5142, 0.9993], ["Si", 0.1787, 0.8444, 0.001], ["Si", 0.0006, 0.9978, 0.0018], ["Si", 0.1615, 0.3348, 0.0006], ["Si", 0.327, 0.6665, 0.9979], ["Si", 0.3335, 0.1762, 0.0005], ["Si", 0.4987, 0.5137, 0.9998], ["Si", 0.6669, 0.8404, 0.0006], ["Si", 0.5012, 0.0049, 0.0038], ["Si", 0.6596, 0.335, 0.9955], ["Si", 0.8357, 0.6705, 0.998], ["Si", 0.8305, 0.1699, 0.0019], ["C", 0.1696, 0.6732, 0.0143], ["C", 0.3367, 0.011, 0.0154], ["C", 0.1642, 0.1702, 0.0147], ["C", 0.3283, 0.5026, 0.0134], ["C", 0.4958, 0.8307, 0.0147], ["C", 0.5008, 0.3433, 0.0129], ["C", 0.6697, 0.6736, 0.0129], ["C", 0.8354, 0.0035, 0.0148], ["C", 0.6669, 0.1751, 0.0148], ["C", 0.8289, 0.5003, 0.0117], ["C", 0.0029, 0.8327, 0.0144], ["C", 0.9992, 0.3415, 0.0127], ["Si", 0.1677, 0.668, 0.0562], ["Si", 0.3335, 0.0021, 0.0569], ["Si", 0.1664, 0.1674, 0.0566], ["Si", 0.3324, 0.5005, 0.0561], ["Si", 0.4985, 0.8316, 0.0563], ["Si", 0.5009, 0.3352, 0.0555], ["Si", 0.6676, 0.6678, 0.0557], ["Si", 0.8334, 0.0001, 0.0566], ["Si", 0.6667, 0.1693, 0.0564], ["Si", 0.8318, 0.4994, 0.055], ["Si", 0.0003, 0.8325, 0.0562], ["Si", 0.0, 0.3352, 0.0559], ["C", 0.1667, 0.5, 0.07], ["C", 0.3333, 0.8333, 0.07], ["C", 0.1667, 1.0, 0.07], ["C", 0.3333, 0.3333, 0.07], ["C", 0.5, 0.6667, 0.07], ["C", 0.5, 0.1667, 0.07], ["C", 0.6667, 0.5, 0.07], ["C", 0.8333, 0.8333, 0.07], ["C", 0.6667, 1.0, 0.07], ["C", 0.8333, 0.3333, 0.07], ["C", 0.0, 0.6667, 0.07], ["C", 0.0, 0.1667, 0.07], ["Si", 0.1667, 0.5, 0.1123], ["Si", 0.3333, 0.8333, 0.1123], ["Si", 0.1667, 1.0, 0.1123], ["Si", 0.3333, 0.3333, 0.1123], ["Si", 0.5, 0.6667, 0.1123], ["Si", 0.5, 0.1667, 0.1123], ["Si", 0.6667, 0.5, 0.1123], ["Si", 0.8333, 0.8333, 0.1123], ["Si", 0.6667, 1.0, 0.1123], ["Si", 0.8333, 0.3333, 0.1123], ["Si", 0.0, 0.6667, 0.1123], ["Si", 0.0, 0.1667, 0.1123], ["C", 0.1667, 0.6667, 0.1263], ["C", 0.3333, 0.0, 0.1263], ["C", 0.1667, 0.1667, 0.1263], ["C", 0.3333, 0.5, 0.1263], ["C", 0.5, 0.8333, 0.1263], ["C", 0.5, 0.3333, 0.1263], ["C", 0.6667, 0.6667, 0.1263], ["C", 0.8333, 0.0, 0.1263], ["C", 0.6667, 0.1667, 0.1263], ["C", 0.8333, 0.5, 0.1263], ["C", 0.0, 0.8333, 0.1263], ["C", 0.0, 0.3333, 0.1263], ["Si", 0.1667, 0.6667, 0.1684], ["Si", 0.3333, 0.0, 0.1684], ["Si", 0.1667, 0.1667, 0.1684], ["Si", 0.3333, 0.5, 0.1684], ["Si", 0.5, 0.8333, 0.1684], ["Si", 0.5, 0.3333, 0.1684], ["Si", 0.6667, 0.6667, 0.1684], ["Si", 0.8333, 0.0, 0.1684], ["Si", 0.6667, 0.1667, 0.1684], ["Si", 0.8333, 0.5, 0.1684], ["Si", 0.0, 0.8333, 0.1684], ["Si", 0.0, 0.3333, 0.1684], ["C", 1.0, 0.5, 0.1823], ["C", 0.1667, 0.8333, 0.1823], ["C", 0.0, 0.0, 0.1823], ["C", 0.1667, 0.3333, 0.1823], ["C", 0.3333, 0.6667, 0.1823], ["C", 0.3333, 0.1667, 0.1823], ["C", 0.5, 0.5, 0.1823], ["C", 0.6667, 0.8333, 0.1823], ["C", 0.5, 1.0, 0.1823], ["C", 0.6667, 0.3333, 0.1823], ["C", 0.8333, 0.6667, 0.1823], ["C", 0.8333, 0.1667, 0.1823], ["Si", 1.0, 0.5, 0.2245], ["Si", 0.1667, 0.8333, 0.2245], ["Si", 0.0, 0.0, 0.2245], ["Si", 0.1667, 0.3333, 0.2245], ["Si", 0.3333, 0.6667, 0.2245], ["Si", 0.3333, 0.1667, 0.2245], ["Si", 0.5, 0.5, 0.2245], ["Si", 0.6667, 0.8333, 0.2245], ["Si", 0.5, 1.0, 0.2245], ["Si", 0.6667, 0.3333, 0.2245], ["Si", 0.8333, 0.6667, 0.2245], ["Si", 0.8333, 0.1667, 0.2245], ["C", 0.1667, 0.6667, 0.2386], ["C", 0.3333, 0.0, 0.2386], ["C", 0.1667, 0.1667, 0.2386], ["C", 0.3333, 0.5, 0.2386], ["C", 0.5, 0.8333, 0.2386], ["C", 0.5, 0.3333, 0.2386], ["C", 0.6667, 0.6667, 0.2386], ["C", 0.8333, 0.0, 0.2386], ["C", 0.6667, 0.1667, 0.2386], ["C", 0.8333, 0.5, 0.2386], ["C", 0.0, 0.8333, 0.2386], ["C", 0.0, 0.3333, 0.2386], ["H", 0.1667, 0.6667, 0.2624], ["H", 0.3333, 0.0, 0.2624], ["H", 0.1667, 0.1667, 0.2624], ["H", 0.3333, 0.5, 0.2624], ["H", 0.5, 0.8333, 0.2624], ["H", 0.5, 0.3333, 0.2624], ["H", 0.6667, 0.6667, 0.2624], ["H", 0.8333, 0.0, 0.2624], ["H", 0.6667, 0.1667, 0.2624], ["H", 0.8333, 0.5, 0.2624], ["H", 0.0, 0.8333, 0.2624], ["H", 0.0, 0.3333, 0.2624], ["N", 0.3061, 0.7359, 0.7064], ["O", 0.6751, 0.5638, 0.7945], ["N", 0.9317, 0.3153, 0.765], ["Si", 0.3423, 0.0772, 0.7675], ["O", 0.8474, 0.7319, 0.8333], ["Si", 0.8333, 0.6404, 0.9229], ["N", 0.9412, 0.2864, 0.8284], ["O", 0.6603, 0.2042, 0.8323], ["Si", 0.7302, 0.6995, 0.6668], ["O", 0.8671, 0.9941, 0.8159], ["Si", 0.5588, 0.0583, 0.7678], ["N", 0.3252, 0.2032, 0.9618], ["N", 0.1387, 0.6443, 0.7498], ["N", 0.207, 0.8659, 0.962], ["N", 0.8168, 0.4725, 0.9118], ["O", 0.8079, 0.1507, 0.9663], ["N", 0.8701, 0.699, 0.6461], ["Si", 0.4752, 0.3625, 0.949], ["N", 0.5446, 0.2781, 0.687], ["Si", 0.0062, 0.6686, 0.6591], ["Si", 0.4635, 0.7173, 0.7115], ["Si", 0.9909, 0.1504, 0.8296], ["Si", 0.1206, 0.8095, 0.8877], ["Si", 0.8613, 0.9153, 0.7236], ["N", 0.4015, 0.209, 0.7402], ["N", 0.487, 0.522, 0.9611], ["N", 0.4899, 0.7276, 0.9062], ["Si", 0.5644, 0.0373, 0.9002], ["B", 0.048, 0.8904, 0.7531], ["Si", 0.9995, 0.4028, 0.7972], ["O", 0.7854, 0.0959, 0.6507], ["Si", 0.5498, 0.5687, 0.818], ["N", 0.3859, 0.0229, 0.7002], ["N", 0.499, 0.1494, 0.7901], ["N", 0.1724, 0.0333, 0.7543], ["Si", 0.7721, 0.837, 0.831], ["N", 0.029, 0.9925, 0.9636], ["O", 0.1393, 0.3008, 0.962], ["O", 0.1776, 0.4712, 0.7966], ["N", 0.7039, 0.039, 0.9148], ["N", 0.2181, 0.002, 0.882], ["Si", 0.7139, 0.9433, 0.6697], ["N", 0.2029, 0.3356, 0.6517], ["N", 0.4479, 0.935, 0.8681], ["N", 0.3123, 0.1513, 0.6484], ["N", 0.1872, 0.6985, 0.903], ["O", 0.7081, 0.375, 0.6452], ["Si", 0.1775, 0.1711, 0.6657], ["Si", 0.4153, 0.6006, 0.9363], ["O", 0.6704, 0.8131, 0.6435], ["O", 0.0211, 0.554, 0.9637], ["N", 0.398, 0.4132, 0.8068], ["O", 0.8202, 0.4701, 0.8483], ["N", 0.5737, 0.5338, 0.6499], ["Si", 0.6179, 0.7096, 0.8847], ["N", 0.5023, 0.9959, 0.9666], ["O", 0.1559, 0.8106, 0.6466], ["O", 0.2048, 0.3229, 0.7531], ["Si", 0.8083, 0.1594, 0.7506], ["N", 0.415, 0.1744, 0.8381], ["O", 0.0022, 0.5254, 0.6448], ["Si", 0.8829, 0.6536, 0.7157], ["Si", 0.4112, 0.423, 0.8857], ["N", 0.0083, 0.6307, 0.6959], ["Si", 0.1547, 0.153, 0.9504], ["N", 0.1829, 0.1838, 0.7044], ["N", 0.5051, 0.384, 0.9116], ["N", 0.3758, 0.934, 0.7613], ["O", 0.6638, 0.862, 0.9645], ["Si", 0.0381, 0.8443, 0.9498], ["N", 0.3097, 0.4599, 0.912], ["N", 0.7301, 0.5832, 0.6945], ["Si", 0.9269, 0.629, 0.8341], ["Si", 0.2662, 0.4867, 0.6741], ["Si", 0.1411, 0.5976, 0.9369], ["B", 0.9059, 0.4021, 0.9049], ["Si", 0.4298, 0.1222, 0.6679], ["N", 0.8701, 0.6958, 0.9604], ["N", 0.9757, 0.8453, 0.7238], ["N", 0.4623, 0.734, 0.7502], ["N", 0.3004, 0.6367, 0.9576], ["O", 0.3054, 0.6226, 0.6497], ["N", 0.4011, 0.9339, 0.9204], ["Si", 0.6227, 0.8229, 0.7733], ["Si", 0.7946, 0.6784, 0.7703], ["O", 0.0303, 0.0431, 0.6479], ["N", 0.841, 0.5681, 0.7491], ["N", 0.5281, 0.5595, 0.8597], ["N", 0.0378, 0.4244, 0.9196], ["N", 0.61, 0.751, 0.8093], ["Si", 0.3994, 0.0748, 0.8702], ["Si", 0.8149, 0.3125, 0.8481], ["O", 0.7092, 0.6693, 0.9085], ["N", 0.1316, 0.4323, 0.7032], ["N", 0.6816, 0.0058, 0.7735], ["N", 0.9824, 0.5595, 0.804], ["Si", 0.6675, 0.0095, 0.9503], ["N", 0.4674, 0.9979, 0.6498], ["Si", 0.0937, 0.266, 0.7241], ["N", 0.7915, 0.8626, 0.6886], ["Si", 0.2331, 0.3591, 0.7888], ["O", 0.7233, 0.8482, 0.8646], ["N", 0.1126, 0.1735, 0.9152], ["O", 0.0628, 0.7314, 0.8555], ["B", 0.3671, 0.9327, 0.9504], ["N", 0.996, 0.7916, 0.9132], ["N", 0.7474, 0.799, 0.7534], ["Si", 0.4154, 0.8988, 0.6838], ["Si", 0.1501, 0.1228, 0.8819], ["Si", 0.1241, 0.5866, 0.7129], ["N", 0.5586, 0.1896, 0.8921], ["Si", 0.6385, 0.4386, 0.6703], ["Si", 0.0001, 0.638, 0.7706], ["O", 0.4186, 0.565, 0.695], ["N", 0.152, 0.2048, 0.811], ["O", 0.0098, 0.0901, 0.862], ["O", 0.8551, 0.3003, 0.8826], ["B", 0.5315, 0.1818, 0.8203], ["Si", 0.3186, 0.7702, 0.7475], ["Si", 0.5202, 0.1848, 0.7187], ["Si", 0.6357, 0.3351, 0.9155], ["N", 0.9134, 0.1054, 0.7286], ["B", 0.2496, 0.1425, 0.7299], ["N", 0.6486, 0.1637, 0.7368], ["Si", 0.3164, 0.2611, 0.8302], ["Si", 0.3727, 0.7995, 0.8965], ["N", 0.9905, 0.7935, 0.7788], ["Si", 0.1364, 0.3427, 0.9215], ["N", 0.2825, 0.282, 0.8664], ["N", 0.6198, 0.3355, 0.9569], ["N", 0.5614, 0.8794, 0.6915]]}, "structure_after_r2scan": {"lattice_angstrom": [[9.228, 5.328, 0.0], [-9.228, 5.328, 0.0], [0.0, 0.0, 44.859]], "sites_fractional": [["Si", 0.9991, 0.4975, 0.6091], ["Si", 0.168, 0.8293, 0.6099], ["Si", 0.0067, 0.0036, 0.6113], ["Si", 0.1742, 0.3323, 0.6127], ["Si", 0.327, 0.6532, 0.6125], ["Si", 0.3306, 0.1625, 0.6102], ["Si", 0.5142, 0.5021, 0.6127], ["Si", 0.6663, 0.826, 0.6069], ["Si", 0.4934, 0.9951, 0.612], ["Si", 0.6744, 0.3381, 0.6099], ["Si", 0.8418, 0.6717, 0.6083], ["Si", 0.8231, 0.1491, 0.6143], ["C", 0.1692, 0.6626, 0.5961], ["C", 0.3322, 0.9969, 0.5963], ["C", 0.1686, 0.1679, 0.5962], ["C", 0.3399, 0.4974, 0.5981], ["C", 0.4958, 0.8276, 0.5986], ["C", 0.5017, 0.3304, 0.5976], ["C", 0.671, 0.6647, 0.5948], ["C", 0.8349, 0.996, 0.597], ["C", 0.6659, 0.1628, 0.5988], ["C", 0.8368, 0.5013, 0.5946], ["C", 0.0072, 0.8385, 0.5958], ["C", 0.9976, 0.3247, 0.6006], ["Si", 0.1677, 0.6663, 0.5545], ["Si", 0.3329, 0.9995, 0.5546], ["Si", 0.1672, 0.1673, 0.5546], ["Si", 0.3348, 0.4995, 0.5555], ["Si", 0.4978, 0.832, 0.5553], ["Si", 0.5, 0.3332, 0.5552], ["Si", 0.6672, 0.6656, 0.5538], ["Si", 0.8346, 0.0003, 0.5548], ["Si", 0.6668, 0.1659, 0.5556], ["Si", 0.8339, 0.5005, 0.5538], ["Si", 0.0018, 0.8352, 0.5543], ["Si", 0.9989, 0.3308, 0.556], ["C", 0.1667, 0.5, 0.5409], ["C", 0.3333, 0.8333, 0.5409], ["C", 0.1667, 1.0, 0.5409], ["C", 0.3333, 0.3333, 0.5409], ["C", 0.5, 0.6667, 0.5409], ["C", 0.5, 0.1667, 0.5409], ["C", 0.6667, 0.5, 0.5409], ["C", 0.8333, 0.8333, 0.5409], ["C", 0.6667, 1.0, 0.5409], ["C", 0.8333, 0.3333, 0.5409], ["C", 0.0, 0.6667, 0.5409], ["C", 0.0, 0.1667, 0.5409], ["Si", 0.1667, 0.5, 0.4986], ["Si", 0.3333, 0.8333, 0.4986], ["Si", 0.1667, 1.0, 0.4986], ["Si", 0.3333, 0.3333, 0.4986], ["Si", 0.5, 0.6667, 0.4986], ["Si", 0.5, 0.1667, 0.4986], ["Si", 0.6667, 0.5, 0.4986], ["Si", 0.8333, 0.8333, 0.4986], ["Si", 0.6667, 1.0, 0.4986], ["Si", 0.8333, 0.3333, 0.4986], ["Si", 0.0, 0.6667, 0.4986], ["Si", 0.0, 0.1667, 0.4986], ["C", 0.1667, 0.6667, 0.4846], ["C", 0.3333, 0.0, 0.4846], ["C", 0.1667, 0.1667, 0.4846], ["C", 0.3333, 0.5, 0.4846], ["C", 0.5, 0.8333, 0.4846], ["C", 0.5, 0.3333, 0.4846], ["C", 0.6667, 0.6667, 0.4846], ["C", 0.8333, 0.0, 0.4846], ["C", 0.6667, 0.1667, 0.4846], ["C", 0.8333, 0.5, 0.4846], ["C", 0.0, 0.8333, 0.4846], ["C", 0.0, 0.3333, 0.4846], ["Si", 0.1667, 0.6667, 0.4425], ["Si", 0.3333, 0.0, 0.4425], ["Si", 0.1667, 0.1667, 0.4425], ["Si", 0.3333, 0.5, 0.4425], ["Si", 0.5, 0.8333, 0.4425], ["Si", 0.5, 0.3333, 0.4425], ["Si", 0.6667, 0.6667, 0.4425], ["Si", 0.8333, 0.0, 0.4425], ["Si", 0.6667, 0.1667, 0.4425], ["Si", 0.8333, 0.5, 0.4425], ["Si", 0.0, 0.8333, 0.4425], ["Si", 0.0, 0.3333, 0.4425], ["C", 1.0, 0.5, 0.4286], ["C", 0.1667, 0.8333, 0.4286], ["C", 0.0, 0.0, 0.4286], ["C", 0.1667, 0.3333, 0.4286], ["C", 0.3333, 0.6667, 0.4286], ["C", 0.3333, 0.1667, 0.4286], ["C", 0.5, 0.5, 0.4286], ["C", 0.6667, 0.8333, 0.4286], ["C", 0.5, 1.0, 0.4286], ["C", 0.6667, 0.3333, 0.4286], ["C", 0.8333, 0.6667, 0.4286], ["C", 0.8333, 0.1667, 0.4286], ["Si", 1.0, 0.5, 0.3864], ["Si", 0.1667, 0.8333, 0.3864], ["Si", 0.0, 0.0, 0.3864], ["Si", 0.1667, 0.3333, 0.3864], ["Si", 0.3333, 0.6667, 0.3864], ["Si", 0.3333, 0.1667, 0.3864], ["Si", 0.5, 0.5, 0.3864], ["Si", 0.6667, 0.8333, 0.3864], ["Si", 0.5, 1.0, 0.3864], ["Si", 0.6667, 0.3333, 0.3864], ["Si", 0.8333, 0.6667, 0.3864], ["Si", 0.8333, 0.1667, 0.3864], ["C", 0.1667, 0.6667, 0.3723], ["C", 0.3333, 0.0, 0.3723], ["C", 0.1667, 0.1667, 0.3723], ["C", 0.3333, 0.5, 0.3723], ["C", 0.5, 0.8333, 0.3723], ["C", 0.5, 0.3333, 0.3723], ["C", 0.6667, 0.6667, 0.3723], ["C", 0.8333, 0.0, 0.3723], ["C", 0.6667, 0.1667, 0.3723], ["C", 0.8333, 0.5, 0.3723], ["C", 0.0, 0.8333, 0.3723], ["C", 0.0, 0.3333, 0.3723], ["H", 0.1667, 0.6667, 0.3485], ["H", 0.3333, 0.0, 0.3485], ["H", 0.1667, 0.1667, 0.3485], ["H", 0.3333, 0.5, 0.3485], ["H", 0.5, 0.8333, 0.3485], ["H", 0.5, 0.3333, 0.3485], ["H", 0.6667, 0.6667, 0.3485], ["H", 0.8333, 0.0, 0.3485], ["H", 0.6667, 0.1667, 0.3485], ["H", 0.8333, 0.5, 0.3485], ["H", 0.0, 0.8333, 0.3485], ["H", 0.0, 0.3333, 0.3485], ["Si", 0.9992, 0.5103, 0.9992], ["Si", 0.1759, 0.8405, 0.0011], ["Si", 0.9978, 0.9942, 0.0019], ["Si", 0.1588, 0.3308, 0.0006], ["Si", 0.3239, 0.662, 0.9978], ["Si", 0.3309, 0.1724, 0.0006], ["Si", 0.4965, 0.5105, 0.9997], ["Si", 0.6647, 0.8381, 0.0007], ["Si", 0.4996, 0.002, 0.0035], ["Si", 0.6573, 0.3323, 0.9956], ["Si", 0.8327, 0.6674, 0.9983], ["Si", 0.8282, 0.1671, 0.0016], ["C", 0.1669, 0.6697, 0.0143], ["C", 0.3346, 0.0078, 0.0153], ["C", 0.1619, 0.167, 0.0148], ["C", 0.3261, 0.4989, 0.0135], ["C", 0.4936, 0.8281, 0.0147], ["C", 0.4983, 0.3402, 0.0129], ["C", 0.6671, 0.6711, 0.013], ["C", 0.8337, 0.0014, 0.0149], ["C", 0.665, 0.1724, 0.0148], ["C", 0.827, 0.4977, 0.0119], ["C", 0.0003, 0.8298, 0.0146], ["C", 0.9971, 0.3385, 0.0126], ["Si", 0.1674, 0.6674, 0.0561], ["Si", 0.3334, 0.0017, 0.0567], ["Si", 0.166, 0.167, 0.0566], ["Si", 0.332, 0.5, 0.0559], ["Si", 0.498, 0.831, 0.0562], ["Si", 0.5005, 0.3347, 0.0555], ["Si", 0.6672, 0.6675, 0.0556], ["Si", 0.8334, 0.9999, 0.0565], ["Si", 0.6666, 0.169, 0.0562], ["Si", 0.8315, 0.4988, 0.055], ["Si", 0.9999, 0.8319, 0.0563], ["Si", 0.9996, 0.3347, 0.0558], ["C", 0.1667, 0.5, 0.07], ["C", 0.3333, 0.8333, 0.07], ["C", 0.1667, 1.0, 0.07], ["C", 0.3333, 0.3333, 0.07], ["C", 0.5, 0.6667, 0.07], ["C", 0.5, 0.1667, 0.07], ["C", 0.6667, 0.5, 0.07], ["C", 0.8333, 0.8333, 0.07], ["C", 0.6667, 1.0, 0.07], ["C", 0.8333, 0.3333, 0.07], ["C", 0.0, 0.6667, 0.07], ["C", 0.0, 0.1667, 0.07], ["Si", 0.1667, 0.5, 0.1123], ["Si", 0.3333, 0.8333, 0.1123], ["Si", 0.1667, 1.0, 0.1123], ["Si", 0.3333, 0.3333, 0.1123], ["Si", 0.5, 0.6667, 0.1123], ["Si", 0.5, 0.1667, 0.1123], ["Si", 0.6667, 0.5, 0.1123], ["Si", 0.8333, 0.8333, 0.1123], ["Si", 0.6667, 1.0, 0.1123], ["Si", 0.8333, 0.3333, 0.1123], ["Si", 0.0, 0.6667, 0.1123], ["Si", 0.0, 0.1667, 0.1123], ["C", 0.1667, 0.6667, 0.1263], ["C", 0.3333, 0.0, 0.1263], ["C", 0.1667, 0.1667, 0.1263], ["C", 0.3333, 0.5, 0.1263], ["C", 0.5, 0.8333, 0.1263], ["C", 0.5, 0.3333, 0.1263], ["C", 0.6667, 0.6667, 0.1263], ["C", 0.8333, 0.0, 0.1263], ["C", 0.6667, 0.1667, 0.1263], ["C", 0.8333, 0.5, 0.1263], ["C", 0.0, 0.8333, 0.1263], ["C", 0.0, 0.3333, 0.1263], ["Si", 0.1667, 0.6667, 0.1684], ["Si", 0.3333, 0.0, 0.1684], ["Si", 0.1667, 0.1667, 0.1684], ["Si", 0.3333, 0.5, 0.1684], ["Si", 0.5, 0.8333, 0.1684], ["Si", 0.5, 0.3333, 0.1684], ["Si", 0.6667, 0.6667, 0.1684], ["Si", 0.8333, 0.0, 0.1684], ["Si", 0.6667, 0.1667, 0.1684], ["Si", 0.8333, 0.5, 0.1684], ["Si", 0.0, 0.8333, 0.1684], ["Si", 0.0, 0.3333, 0.1684], ["C", 1.0, 0.5, 0.1823], ["C", 0.1667, 0.8333, 0.1823], ["C", 0.0, 0.0, 0.1823], ["C", 0.1667, 0.3333, 0.1823], ["C", 0.3333, 0.6667, 0.1823], ["C", 0.3333, 0.1667, 0.1823], ["C", 0.5, 0.5, 0.1823], ["C", 0.6667, 0.8333, 0.1823], ["C", 0.5, 1.0, 0.1823], ["C", 0.6667, 0.3333, 0.1823], ["C", 0.8333, 0.6667, 0.1823], ["C", 0.8333, 0.1667, 0.1823], ["Si", 1.0, 0.5, 0.2245], ["Si", 0.1667, 0.8333, 0.2245], ["Si", 0.0, 0.0, 0.2245], ["Si", 0.1667, 0.3333, 0.2245], ["Si", 0.3333, 0.6667, 0.2245], ["Si", 0.3333, 0.1667, 0.2245], ["Si", 0.5, 0.5, 0.2245], ["Si", 0.6667, 0.8333, 0.2245], ["Si", 0.5, 1.0, 0.2245], ["Si", 0.6667, 0.3333, 0.2245], ["Si", 0.8333, 0.6667, 0.2245], ["Si", 0.8333, 0.1667, 0.2245], ["C", 0.1667, 0.6667, 0.2386], ["C", 0.3333, 0.0, 0.2386], ["C", 0.1667, 0.1667, 0.2386], ["C", 0.3333, 0.5, 0.2386], ["C", 0.5, 0.8333, 0.2386], ["C", 0.5, 0.3333, 0.2386], ["C", 0.6667, 0.6667, 0.2386], ["C", 0.8333, 0.0, 0.2386], ["C", 0.6667, 0.1667, 0.2386], ["C", 0.8333, 0.5, 0.2386], ["C", 0.0, 0.8333, 0.2386], ["C", 0.0, 0.3333, 0.2386], ["H", 0.1667, 0.6667, 0.2624], ["H", 0.3333, 0.0, 0.2624], ["H", 0.1667, 0.1667, 0.2624], ["H", 0.3333, 0.5, 0.2624], ["H", 0.5, 0.8333, 0.2624], ["H", 0.5, 0.3333, 0.2624], ["H", 0.6667, 0.6667, 0.2624], ["H", 0.8333, 0.0, 0.2624], ["H", 0.6667, 0.1667, 0.2624], ["H", 0.8333, 0.5, 0.2624], ["H", 0.0, 0.8333, 0.2624], ["H", 0.0, 0.3333, 0.2624], ["N", 0.2984, 0.7267, 0.7061], ["O", 0.6656, 0.5502, 0.7943], ["N", 0.9234, 0.3018, 0.7651], ["Si", 0.3309, 0.0642, 0.7677], ["O", 0.835, 0.7167, 0.8337], ["Si", 0.8278, 0.6324, 0.9233], ["N", 0.931, 0.2719, 0.8285], ["O", 0.6502, 0.1903, 0.8327], ["Si", 0.7255, 0.6924, 0.6667], ["O", 0.8589, 0.9796, 0.8155], ["Si", 0.5469, 0.0439, 0.7685], ["N", 0.321, 0.1986, 0.962], ["N", 0.1291, 0.632, 0.7496], ["N", 0.2035, 0.8607, 0.9621], ["N", 0.8107, 0.4641, 0.9118], ["O", 0.8053, 0.1475, 0.9661], ["N", 0.8667, 0.6944, 0.6462], ["Si", 0.4702, 0.3568, 0.949], ["N", 0.5389, 0.271, 0.6877], ["Si", 0.0016, 0.6631, 0.6593], ["Si", 0.4559, 0.7076, 0.7113], ["Si", 0.9808, 0.1358, 0.8296], ["Si", 0.1129, 0.7977, 0.8875], ["Si", 0.8514, 0.9034, 0.7239], ["N", 0.3911, 0.1978, 0.7407], ["N", 0.4831, 0.5167, 0.9611], ["N", 0.4828, 0.7164, 0.906], ["Si", 0.5585, 0.0282, 0.9006], ["B", 0.0381, 0.8783, 0.7535], ["Si", 0.9898, 0.3889, 0.7974], ["O", 0.7804, 0.0883, 0.6507], ["Si", 0.5415, 0.5554, 0.8182], ["N", 0.3808, 0.0157, 0.7003], ["N", 0.4848, 0.1333, 0.7908], ["N", 0.1612, 0.0214, 0.7546], ["Si", 0.7621, 0.8238, 0.8309], ["N", 0.0265, 0.9862, 0.964], ["O", 0.1326, 0.2922, 0.9621], ["O", 0.1681, 0.4587, 0.7969], ["N", 0.6999, 0.0317, 0.9145], ["N", 0.2099, 0.9906, 0.882], ["Si", 0.7078, 0.9354, 0.6699], ["N", 0.1986, 0.3291, 0.6517], ["N", 0.4409, 0.9259, 0.8686], ["N", 0.3089, 0.1464, 0.6486], ["N", 0.1803, 0.6875, 0.9028], ["O", 0.6987, 0.3667, 0.6453], ["Si", 0.1729, 0.165, 0.6659], ["Si", 0.4087, 0.5913, 0.9362], ["O", 0.6668, 0.807, 0.6434], ["O", 0.0172, 0.5491, 0.9636], ["N", 0.3885, 0.4013, 0.8071], ["O", 0.81, 0.457, 0.8482], ["N", 0.5692, 0.5277, 0.6497], ["Si", 0.6108, 0.6986, 0.8847], ["N", 0.5012, 0.9942, 0.9663], ["O", 0.1521, 0.8043, 0.6467], ["O", 0.1946, 0.3101, 0.7534], ["Si", 0.7974, 0.1464, 0.7508], ["N", 0.4083, 0.1661, 0.8389], ["O", 0.9971, 0.5204, 0.6447], ["Si", 0.8742, 0.6429, 0.7158], ["Si", 0.4024, 0.412, 0.8857], ["N", 0.0008, 0.6226, 0.6958], ["Si", 0.1503, 0.1461, 0.9505], ["N", 0.1742, 0.1749, 0.7046], ["N", 0.4985, 0.3755, 0.9117], ["N", 0.3645, 0.9205, 0.7613], ["O", 0.6618, 0.8593, 0.9646], ["Si", 0.0334, 0.8372, 0.9499], ["N", 0.3019, 0.4494, 0.9124], ["N", 0.7228, 0.5754, 0.6943], ["Si", 0.9174, 0.6158, 0.8339], ["Si", 0.2586, 0.4791, 0.6739], ["Si", 0.1357, 0.5883, 0.9367], ["B", 0.8978, 0.3922, 0.9049], ["Si", 0.4251, 0.1158, 0.6683], ["N", 0.8652, 0.6905, 0.9606], ["N", 0.9657, 0.8335, 0.7242], ["N", 0.4527, 0.722, 0.75], ["N", 0.2939, 0.6267, 0.9577], ["O", 0.2974, 0.6148, 0.6494], ["N", 0.3944, 0.9215, 0.9206], ["Si", 0.612, 0.809, 0.7734], ["Si", 0.7844, 0.665, 0.7701], ["O", 0.0268, 0.0374, 0.6478], ["N", 0.8315, 0.5547, 0.7489], ["N", 0.5207, 0.5478, 0.8599], ["N", 0.0292, 0.4133, 0.9198], ["N", 0.6004, 0.7372, 0.8093], ["Si", 0.3923, 0.0654, 0.8707], ["Si", 0.805, 0.2995, 0.8481], ["O", 0.7041, 0.6602, 0.9085], ["N", 0.1234, 0.4225, 0.7031], ["N", 0.6704, 0.9918, 0.7736], ["N", 0.9723, 0.5454, 0.8039], ["Si", 0.6657, 0.0058, 0.95], ["N", 0.4629, 0.9922, 0.6499], ["Si", 0.0827, 0.2555, 0.7244], ["N", 0.7836, 0.8532, 0.6887], ["Si", 0.2236, 0.3466, 0.7891], ["O", 0.7143, 0.837, 0.8645], ["N", 0.1056, 0.1633, 0.9154], ["O", 0.0535, 0.7193, 0.8554], ["B", 0.3641, 0.9269, 0.9504], ["N", 0.991, 0.7819, 0.9134], ["N", 0.7364, 0.7856, 0.7533], ["Si", 0.4094, 0.8917, 0.6837], ["Si", 0.1407, 0.1107, 0.8819], ["Si", 0.1153, 0.5767, 0.7127], ["N", 0.5503, 0.1792, 0.8929], ["Si", 0.6296, 0.4303, 0.6706], ["Si", 0.9901, 0.6245, 0.7706], ["O", 0.4104, 0.5552, 0.6947], ["N", 0.1431, 0.1926, 0.8113], ["O", 0.9999, 0.0751, 0.862], ["O", 0.8462, 0.2901, 0.8827], ["B", 0.5221, 0.1699, 0.8207], ["Si", 0.3089, 0.7577, 0.7475], ["Si", 0.5119, 0.1771, 0.7195], ["Si", 0.6295, 0.3276, 0.9156], ["N", 0.9026, 0.093, 0.7288], ["B", 0.2396, 0.1331, 0.7304], ["N", 0.6384, 0.1527, 0.7378], ["Si", 0.3072, 0.2495, 0.8306], ["Si", 0.366, 0.789, 0.8964], ["N", 0.9804, 0.7797, 0.779], ["Si", 0.128, 0.3322, 0.9212], ["N", 0.2722, 0.2713, 0.8666], ["N", 0.6161, 0.3322, 0.957], ["N", 0.5539, 0.8699, 0.6912]]}, "definitions": "The barrier for holes is the channel's valence edge less the insulator's, and that for electrons is the insulator's conduction edge less the channel's. By our own rule, the glass's valence edge passes over one filled level for every 20 anions, which in oxides usually puts it 0.2 to 0.7 eV under the highest, and with nitrogen can put it further. Its conduction edge passes over up to as many empty levels that are spread over fewer than ten atoms.", "run_times": ["r²SCAN and HSE06 on the channel's crystal (8 atoms): 8 s on 16 vCPUs (Intel Xeon).", "melt, quench and vibrations of the glass with PET-MAD, 6 runs (127 atoms): 2,430 to 2,977 s each on 4 vCPUs (AMD EPYC).", "r²SCAN relaxation of the glass in the DFT code, 5 runs (127 atoms): 113 to 867 s each on 16 vCPUs (AMD EPYC, Intel Xeon).", "levels of the glass in the DFT code, once with HSE06 and twice with dielectric-dependent PBE0, 5 runs (127 atoms): 139 to 190 s each on 16 vCPUs (AMD EPYC).", "r²SCAN relaxation of the glass in the DFT code, with no result: 272 s on 16 vCPUs (AMD EPYC).", "melt and quench of the insulator on the channel with PET-MAD, 10 runs (299 atoms): 1,435 to 1,891 s each on 16 vCPUs (AMD EPYC, Intel Xeon).", "r²SCAN relaxation of the stack in the DFT code, 10 runs (395 atoms): 134 to 508 s each on 16 vCPUs (AMD EPYC, Intel Xeon)."]}